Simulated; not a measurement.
{"formula": "Li2Cr(PO4)2", "space_group": "Cc", "property": "refractive index and optical absorption", "method": {"name": "r²SCAN+U by independent particles, moved to HSE06's gap, without excitons, local fields, phonons or spin–orbit coupling", "program": "dft", "known_error": "We have no test on magnets, and in our tests on 54 other crystals with direct gaps over 1.2 eV, it missed the refractive index measured below the gap by 3% on average."}, "notes": ["HSE06 can hold up moments and open a false gap in a compound that is really a metal, as many with one d electron or a mixed valence are.", "The onsets share the error of HSE06's gap. In our tests on 44 magnetic insulators of 3d metals, HSE06 missed the measured gap, mostly an edge of absorption, by 0.7 eV on average, and was usually too wide.", "Coordinates of k are in the reciprocal axes of the conventional cell.", "The remaining notes are on the crystal's structure and ground state.", "r²SCAN+U can choose the wrong magnetic order, or give one to a crystal that really has none."], "caution": "Some of these results are doubtful; see the notes after them.", "values": {"refractive_index_at_long_wavelengths": 1.89, "electronic_permittivity": 3.57, "refractive_index_at_589_nm": 2.1, "refractive_index_at_589_nm_by_polarisation": {"at 40° from c": 1.81, "at 31° from a": 2.17, "along b": 2.33}, "birefringence_at_long_wavelengths": 0.302, "birefringence_at_589_nm": 0.523, "abbe_number": null, "onset_of_direct_absorption_at_1_per_μm_eV": 1.89, "onset_above_band_gap_eV": 0.04, "onset_of_direct_absorption_at_10_per_μm_eV": 2.51, "direct_absorption_at_589_nm_per_μm": 6.3, "efficiency_of_an_ideal_solar_cell_0.5_μm_thick_by_direct_absorption_percent": 24.2}, "structure": {"cell": {"a": 8.803, "b": 4.687, "c": 15.284, "beta": 98.74}, "sites": [["Li", "4a", 0, 0.177, 0], ["Li", "4a", 0.1789, 0.2183, 0.3821], ["Cr", "4a", 0.1302, 0.2898, 0.1924], ["P", "4a", 0.2798, 0.1902, 0.5892], ["P", "4a", 0.4842, 0.2676, 0.295], ["O", "4a", 0.0265, 0.0363, 0.722], ["O", "4a", 0.0315, 0.0993, 0.885], ["O", "4a", 0.0757, 0.4834, 0.2914], ["O", "4a", 0.1749, 0.0747, 0.0906], ["O", "4a", 0.2367, 0.4021, 0.6585], ["O", "4a", 0.2658, 0.3165, 0.4975], ["O", "4a", 0.3127, 0.1845, 0.278], ["O", "4a", 0.4482, 0.0919, 0.6147]], "relaxed_in": "r²SCAN+U (U = 1 eV on Cr)", "starting_structure": "a calculated one from the Alexandria database"}, "ground_state": {"method": "r²SCAN+U", "program": "dft", "energy_above_hull_meV_per_atom": 52, "magnetic_order": "ferromagnetic", "kind_of_order_is_decided_in_this_method": false}, "notes_on_the_results": {"notes": ["Every transition is moved up by 1.61 eV, which makes the least direct gap 1.89 eV, as in HSE06. The band gap in HSE06 is 1.86 eV, and without phonons nothing is absorbed between the two.", "The transition across r²SCAN+U's least direct gap, at the zone-boundary point k = (1, 0, 0), is forbidden or nearly so: its Kane energy 2|p|²/m is under 0.01 eV. No transition at that point up to 3.0 eV higher has a mean Kane energy of 1 eV.", "Some polarisation reaches 1 per μm at 1.89 eV, and at 2.42 eV all of them do, a spread of 0.53 eV. The first polarisation lies along b and the last at 26° from c, 90° apart.", "Up to 9 eV, the mean ε₂, smoothed by 0.1 eV, has peaks of 3.2 at 3.2 eV, 2.2 at 5.9 eV, 2.3 at 7.3 eV and 1.7 at 8.1 eV.", "Light of 589 nm lies above the direct gap, so the index there is the real part of a complex one, which we haven't tested and which can change fast with the wavelength. The mean index doesn't rise from 656 nm to 486, where it is 2.27 and 2.04, so it has no Abbe number.", "Sunlight (AM1.5G) offers 18.1 mA/cm² above the band gap of 1.86 eV, of which a film 500 nm thick on a mirror, with no reflection at its front, absorbs 16.9. With only the radiative loss of a perfect absorber with that gap, a film's efficiency would be 24.2%. That is as uncertain as the absorption near the edge.", "The shift exceeds the gap that it corrects, so the strength of the absorption near the edge is uncertain. Where that absorption is strong, the index is uncertain too, even at long wavelengths. In a magnet one shift for all transitions is crude, and those within an ion's own shell, which colour many such crystals, are missing.", "The remaining notes are on the crystal's structure and ground state.", "The magnetic order is undecided, since the lowest states are too close to rank with confidence.", "In our tests on oxides of tetravalent or pentavalent Cr, so narrow a gap in r²SCAN with a U was typically a quarter of HSE06's. So it may be several times too narrow, though the only one that we could set against measurement was too wide."]}, "run_times": {"this_property": ["HSE06 single point with band energies (26 atoms, 30 k-points, bands at 4 k-points, spin-polarised): 51 s on 16 vCPUs (AMD EPYC).", "r²SCAN+U single point with independent-particle optics (26 atoms, 128 k-points, 161 bands, k·p interpolation between the k-points, spin-polarised): 2.9 min on 16 vCPUs (Intel Xeon).", "r²SCAN+U single point with independent-particle optics (26 atoms, 128 k-points, 1 k-point for the optics, 40 empty bands, spin-polarised): 1.7 min on 16 vCPUs (Intel Xeon).", "Together these used 86 vCPU-minutes."]}}